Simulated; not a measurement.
{"formula": "K2LiGeBr5", "space_group": "Cmc2_1", "property": "relaxed structure and formation energy", "method": {"name": "r²SCAN+rVV10", "program": "dft"}, "notes": ["A learned potential took the relaxation's first steps, and DFT finished it. No distortion of lower symmetry was looked for, except any that an order of spins or orbitals brings, so the crystal may be unstable against one.", "The hull is built from a list of measured and predicted phases of these elements, in the same method. Most of those were relaxed by a learned potential and then loosely by DFT, which in a few left the potential's cell as it was.", "A label such as K1 counts that element's sites, in the structure's order.", "The formation energy is relative to bcc K, bcc Li, diamond Ge and solid Br₂.", "Our list of phases has no other structure of this formula, so none was compared.", "The gap of a halide in r²SCAN+rVV10 is typically 25 to 35% too narrow, by our tests."], "caution": "Some of these results are doubtful; see the notes after them.", "values": {"formation_energy_eV_per_atom": -1.458, "energy_above_hull_meV_per_atom": 20, "cohesive_energy_eV_per_atom": 3.12, "band_gap_eV": 2.66, "gap_is_direct": false, "least_direct_gap_eV": 2.88, "density_g_per_cm3": 3.5, "volume_Å3_per_atom": 29.36, "magnetic_order": "none", "dimensions_of_bonding": 3, "is_polar": true, "nearest_neighbours_Å": {"Li–Br": 2.43, "Ge–Br": 2.64, "K–Br": 3.18}, "neighbours": {"K1": "8 Br at 3.19 to 3.78 Å", "K2": "8 Br at 3.18 to 3.71 Å", "Li": "4 Br (1 at 2.43, 2 at 2.50 and 1 at 2.70 Å) [LiBr₄, with angles of 97, 102, 116 and 117°]", "Ge": "6 Br at 2.64 to 2.96 Å [GeBr₆ octahedron, uneven bonds, angles 84 to 96°]", "Br1": "2 Li at 2.50 Å (116° apart), 1 Ge at 2.96 Å and 2 K at 3.46 and 3.71 Å", "Br2": "2 Ge at 2.85 Å (96° apart) and 3 K (1 at 3.31 and 2 at 3.36 Å)", "Br3": "1 Li at 2.70 Å, 2 Ge at 2.87 Å and 3 K (1 at 3.48 and 2 at 3.78 Å)", "Br4": "1 Ge at 2.64 Å and 4 K (2 at 3.32 and 2 at 3.36 Å)", "Br5": "1 Li at 2.43 Å and 4 K (2 at 3.18 and 2 at 3.19 Å)"}, "shortest_distances_of_other_pairs_Å": {"Li–Ge": 3.7}, "lowest_mixture_of_other_formulas": [{"formula": "K3Ge2Br7", "space_group": "P2_1/c", "share_of_atoms": 0.667, "formation_energy_eV_per_atom": -1.308, "structure_is_by_analogy": true}, {"formula": "LiBr", "space_group": "Fm-3m", "share_of_atoms": 0.222, "formation_energy_eV_per_atom": -1.736, "structure_is_from": "the Materials Project"}, {"formula": "KBr", "space_group": "Fm-3m", "share_of_atoms": 0.111, "formation_energy_eV_per_atom": -1.979, "structure_is_from": "the Materials Project"}], "energy_above_that_mixture_meV_per_atom": 20}, "structure": {"cell": {"a": 4.243, "b": 18.695, "c": 13.327}, "sites": [["K", "4a", 0, 0.1027, 0], ["K", "4a", 0, 0.1266, 0.3749], ["Li", "4a", 0, 0.4408, 0.2334], ["Ge", "4a", 0, 0.2126, 0.6607], ["Br", "4a", 0, 0.0553, 0.6349], ["Br", "4a", 0, 0.2794, 0.0188], ["Br", "4a", 0, 0.3056, 0.3037], ["Br", "4a", 0, 0.3533, 0.6815], ["Br", "4a", 0, 0.5004, 0.3954]], "relaxed_in": "r²SCAN+rVV10", "before_relaxation": {"source": "a calculated one from the Alexandria database", "space_group": "Cmc2_1", "cell": {"a": 4.306, "b": 19.08, "c": 14.103}, "sites": [["K", "4a", 0, 0.0952, 0], ["K", "4a", 0, 0.1258, 0.3605], ["Li", "4a", 0, 0.4351, 0.2232], ["Ge", "4a", 0, 0.2154, 0.6407], ["Br", "4a", 0, 0.0603, 0.6262], ["Br", "4a", 0, 0.2746, 0.0026], ["Br", "4a", 0, 0.3015, 0.2739], ["Br", "4a", 0, 0.355, 0.6695], ["Br", "4a", 0, 0.4962, 0.3787]]}}, "notes_on_the_results": {"notes": ["The crystal's relaxation moved far from the starting structure.", "Through its 4 Br, Li shares edges with 2 Ge, and corners with 2 Li (Li–Br–Li 116°). Through its 6 Br, Ge shares edges with 2 Li and 2 Ge. That count leaves out K.", "No moments survive from a start with parallel spins.", "The band gap is indirect, from a point near k = (0.28, 0.95, 0.02) to the zone-boundary point k = (0, 1, 0). The least direct gap lies at the zone-boundary point k = (0, 1, 0). Here k is in the reciprocal axes of the conventional cell."], "on_the_method": {"known_error": "On compounds with a large volume per atom in our tests, it missed measured formation enthalpies by 0.06 eV per atom and volumes by 1.7% on average. Its competing phases and elements may have used any of our builds. Put on one zero, their energies agreed within 0.13 meV per atom in nine of ten, but about one magnetic run in fifty ended in another state."}}, "run_times": {"relaxation_and_ground_state": ["The learned potential PET-MAD, first guess at the structure, which DFT may not use (18 atoms): 16 s on 4 vCPUs (AMD EPYC).", "r²SCAN+rVV10 single point (18 atoms, 20 k-points, spin-polarised): 21 s on 4 vCPUs (AMD EPYC).", "r²SCAN+rVV10 single point (18 atoms, 80 k-points): 8 s on 16 vCPUs (AMD EPYC).", "r²SCAN+rVV10 relaxation (18 atoms, 20 k-points, 7 steps): 20 s on 16 vCPUs (Intel Xeon).", "r²SCAN+rVV10 single point with band energies, 3 runs (18 atoms, 20 k-points): from 9 s (bands at 17 k-points) to 18 s (bands at 49 k-points) on 16 vCPUs, summing to 40 s.", "Together these used 21 vCPU-minutes."]}}